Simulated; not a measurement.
{"formula": "C17H14O3S", "space_group": "P-1", "property": "effective masses", "method": {"name": "r²SCAN+rVV10 without spin–orbit coupling or phonons, as the bare bands' conductivity masses, averaged over each edge's carriers at 300 K", "program": "The DFT code and BoltzTraP2 26.3.1"}, "notes": ["A carrier's mass is the harmonic mean over directions.", "The distance to the next band is the least at one k-point, among the states within 0.1 eV of the edge.", "A density-of-states mass gives the effective density of states at 300 K, and can lie under the conductivity mass where a band isn't parabolic.", "Coordinates of k are in the reciprocal axes of the conventional cell.", "The remaining notes are on the crystal's structure and ground state.", "In a crystal of molecules, the gap in r²SCAN+rVV10 was typically 35 to 45% narrower than by G₀W₀ in our tests."], "structure": {"cell": {"a": 8.663, "b": 9.281, "c": 9.649, "alpha": 69.52, "beta": 71.73, "gamma": 82.59}, "sites": [["C", "2i", 0.0226, 0.325, 0.2102], ["C", "2i", 0.0595, 0.2816, 0.4699], ["C", "2i", 0.0719, 0.3074, 0.0658], ["C", "2i", 0.1161, 0.2643, 0.313], ["C", "2i", 0.2039, 0.8365, 0.0778], ["C", "2i", 0.2169, 0.228, 0.0238], ["C", "2i", 0.2261, 0.9094, 0.9229], ["C", "2i", 0.2522, 0.6808, 0.1296], ["C", "2i", 0.2625, 0.187, 0.2667], ["C", "2i", 0.2959, 0.8351, 0.8117], ["C", "2i", 0.3139, 0.1675, 0.1228], ["C", "2i", 0.3196, 0.6028, 0.0266], ["C", "2i", 0.3144, 0.9083, 0.6525], ["C", "2i", 0.344, 0.677, 0.8663], ["C", "2i", 0.3805, 0.8291, 0.5503], ["C", "2i", 0.4136, 0.5999, 0.7573], ["C", "2i", 0.4321, 0.6744, 0.6027], ["H", "2i", -0.0001, 0.3555, 0.9858], ["H", "2i", 0.0037, 0.1752, 0.5568], ["H", "2i", 0.0318, 0.626, 0.5264], ["H", "2i", 0.0894, 0.612, 0.7565], ["H", "2i", 0.1596, 0.3046, 0.5048], ["H", "2i", 0.1467, 0.8977, 0.1585], ["H", "2i", 0.2335, 0.6226, 0.2523], ["H", "2i", 0.2755, 0.0275, 0.6126], ["H", "2i", 0.3392, 0.1439, 0.3431], ["H", "2i", 0.3536, 0.4822, 0.0672], ["H", "2i", 0.3954, 0.8847, 0.428], ["H", "2i", 0.4274, 0.1074, 0.0876], ["H", "2i", 0.4518, 0.4804, 0.7985], ["H", "2i", 0.4862, 0.6151, 0.5194], ["O", "2i", 0.1676, 0.0602, 0.8692], ["O", "2i", 0.2137, 0.3288, 0.7363], ["O", "2i", 0.4439, 0.1575, 0.805], ["S", "2i", 0.2754, 0.2031, 0.8429]], "relaxed_in": "r²SCAN+rVV10", "starting_structure": "a measured one from the Crystallography Open Database"}, "values": {"electron_mass_mₑ": 13, "electron_masses_by_direction_mₑ": {"at 12° from the normal to the bc plane": 9.6, "at 11° from [01−1]": 15, "at 12° from [011]": 17}, "electron_density_of_states_mass_mₑ": 6.4, "effective_density_of_conduction_states_at_300_K_per_cm3": 4.1e+20, "conduction_bottom_at": "zone-boundary point k = (0.5, 0, 0)", "distance_to_the_next_conduction_band_eV": 0.04, "hole_mass_mₑ": 3.6, "hole_masses_by_direction_mₑ": {"at 19° from [11−1]": 2.3, "at 6° from [1−10]": 3.6, "at 3° from [111]": 8.7}, "hole_density_of_states_mass_mₑ": 3.2, "effective_density_of_valence_states_at_300_K_per_cm3": 1.4e+20, "valence_top_at": "zone-boundary point k = (0.5, 0.5, 0)", "distance_to_the_next_valence_band_eV": 0.17}, "ground_state": {"method": "r²SCAN+rVV10", "program": "dft", "energy_above_hull_meV_per_atom": 199, "magnetic_order": "none"}, "notes_on_the_results": {"on_the_method": {"known_error": "We have no test on crystals of molecules or on bands as narrow as its electrons' and holes', whose masses depend strongly on the functional, and whose real carriers often hop as small polarons."}}, "run_times": {"this_property": ["r²SCAN+rVV10 single point with band energies, 5 runs (70 atoms, 18 k-points): from 16 s (bands at 50 k-points) to 1.9 min (bands at 320 k-points) on 16 vCPUs, summing to 5.9 min.", "BoltzTraP2, band interpolation and Boltzmann transport (70 atoms, 6 bands, 330 irreducible k-points): 5 s on 4 vCPUs (AMD EPYC).", "Together these used 95 vCPU-minutes."]}}